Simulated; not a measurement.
{"formula": "LiErO2", "space_group": "P2_1/c", "property": "Seebeck coefficient against doping and temperature", "of": {"carriers": "electrons"}, "method": {"name": "Boltzmann equation at a constant relaxation time, on r²SCAN's bands with spin–orbit coupling", "program": "VASP 6.6.1 and BoltzTraP2 26.3.1", "known_error": "In our only tests with gaps over 1 eV in r²SCAN, on three oxides and TiCoSb, whose gaps reach 2.2 eV, it fell short of all 14 measured coefficients, typically by a third."}, "notes": ["The bands are VASP's, with its own PAW files, since our DFT code can't give spin–orbit coupling with the PAW files that we made to hold 4f in the core. So their gap without the coupling can differ from the ground state's.", "BoltzTraP2 interpolated the bands from 539 k-points that symmetry leaves distinct, and misses further points near the edges by about 2 meV.", "Each mass is that of one parabolic band with as many electrons and the same conductivity or Seebeck coefficient.", "The values without an axis are for grains of all orientations side by side. In so low a symmetry the axes are the conductivity's principal ones, which are found anew at each doping and temperature.", "While one sign of carrier conducts, the coefficient depends on how the relaxation time changes with energy, and not on its length. The second set of values has scattering in proportion to the density of states, which in doped crystals missed measurements by more, nearly always falling short, and sometimes had the wrong sign.", "The highest power factor is sought among the dopings of 10¹⁷ to 10²¹ per cm³ that give the coefficient the carriers' own sign, and leave the Fermi level within 0.5 eV of the gap.", "Doping only moves the Fermi level in the static crystal's bands, which is crude at 10²¹ per cm³. Phonon drag and polarons are left out, and whether the crystal can be so doped or so heated isn't calculated.", "The remaining notes are on the crystal's structure and ground state.", "A real form can lie above another if it is made at high pressure or temperature. DFT can also misrank two forms, as r²SCAN puts rutile above anatase, and hcp Co above bcc.", "Er is calculated as trivalent, with its 4f electrons held in the core, so their moment and levels are left out. Its PAW file is pslibrary's, regenerated with an added f projector that was set by agreement with VASP.", "The gap in r²SCAN is usually too narrow, but the 4f levels that are left out, above all Pr's and Tb's, can really lie inside a wide gap, and make the real one narrower still."], "caution": "Some of these results are doubtful; see the notes after them.", "structure": {"cell": {"a": 6.078, "b": 6.09, "c": 6.158, "beta": 119.01}, "sites": [["Li", "4e", 0.2115, 0.1543, 0.4395], ["Er", "4e", 0.2653, 0.6302, 0.5198], ["O", "4e", 0.0453, 0.6091, 0.7361], ["O", "4e", 0.4906, 0.1692, 0.1596]], "relaxed_in": "r²SCAN", "starting_structure": "a measured one from the Crystallography Open Database"}, "values": {"net_doping_per_cm3": [1e+18, 1e+19, 1e+20, 1e+21], "seebeck_coefficient_microvolt_per_K": {"300 K": [-395, -205, -64, null], "600 K": [-485, -290, -118, null], "900 K": [-539, -342, -160, null]}, "seebeck_coefficient_with_scattering_by_density_of_states_microvolt_per_K": {"300 K": [-345, -162, -40, null], "600 K": [-435, -242, -81, null], "900 K": [-487, -292, -115, null]}, "seebeck_coefficient_by_axis_microvolt_per_K": {"best conducting": {"300 K": [-395, -205, -65, null], "600 K": [-486, -290, -119, null], "900 K": [-539, -343, -160, null]}, "second": {"300 K": [-395, -205, -64, null], "600 K": [-485, -290, -118, null], "900 K": [-539, -342, -159, null]}, "third": {"300 K": [-395, -205, -64, null], "600 K": [-485, -290, -118, null], "900 K": [-539, -343, -160, null]}}, "conductivity_over_relaxation_time_1e18_per_ohm_m_s": {"300 K": [0.06, 0.6, 5.7, null], "600 K": [0.058, 0.58, 5.6, null], "900 K": [0.056, 0.56, 5.4, null]}, "conductivity_over_relaxation_time_by_axis_1e18_per_ohm_m_s": {"best conducting": {"300 K": [0.075, 0.74, 7.1, null], "600 K": [0.072, 0.72, 6.9, null], "900 K": [0.07, 0.7, 6.7, null]}, "second": {"300 K": [0.054, 0.53, 5.0, null], "600 K": [0.052, 0.52, 4.9, null], "900 K": [0.05, 0.5, 4.8, null]}, "third": {"300 K": [0.052, 0.52, 4.9, null], "600 K": [0.05, 0.5, 4.8, null], "900 K": [0.049, 0.48, 4.7, null]}}, "fermi_level_above_the_conduction_band_bottom_eV": {"300 K": [-0.05, 0.02, 0.16, null], "600 K": [-0.16, -0.04, 0.15, null], "900 K": [-0.29, -0.11, 0.12, null]}, "conductivity_mass_in_electron_masses": {"300 K": [0.47, 0.47, 0.5, null], "600 K": [0.48, 0.49, 0.51, null], "900 K": [0.5, 0.5, 0.52, null]}, "seebeck_mass_in_electron_masses": {"300 K": [0.46, 0.47, 0.47, null], "600 K": [0.47, 0.47, 0.48, null], "900 K": [0.47, 0.48, 0.48, null]}, "highest_power_factor_over_relaxation_time_1e10_W_per_m_K2_s": {"300 K": 2.9, "600 K": 7.9, "900 K": 14}, "doping_at_that_power_factor_per_cm3": {"300 K": 3e+19, "600 K": 8e+19, "900 K": 1e+20}, "seebeck_coefficient_at_that_power_factor_microvolt_per_K": {"300 K": -131, "600 K": -135, "900 K": -137}, "gap_of_these_bands_eV": 4.83}, "ground_state": {"method": "r²SCAN", "program": "our DFT code", "energy_above_hull_meV_per_atom": 13, "magnetic_order_without_4f_moments": "none"}, "notes_on_the_results": {"notes": ["The bands have a gap of 4.83 eV, against a gap of 4.86 eV without spin–orbit coupling. The 4f electrons of Er are held in the core. That leaves out their moments, which would scatter the carriers, and their levels, which may lie in the gap and trap them.", "Within 0.3 eV of their bottom, the conduction bands have minima at Γ (one valley).", "A null Seebeck coefficient at one doping is where the Fermi level would lie over 0.5 eV beyond the gap, which wasn't calculated.", "The remaining notes are on the crystal's structure and ground state.", "The crystal lies 13 meV per atom above another structure of this formula, one built by analogy with a form of LiDyO₂, in space group Pnma."]}, "run_times": {"this_property": ["VASP, r²SCAN single point (16 atoms, 3×3×3 k-mesh, light settings): 1.9 min on 4 vCPUs (AMD EPYC).", "VASP, r²SCAN single point (16 atoms, 5×5×5 k-mesh): 3.2 min on 16 vCPUs (AMD EPYC).", "VASP, r²SCAN single point with band energies (16 atoms, 48 k-points, bands at 108 k-points): 8.8 min on 16 vCPUs (AMD EPYC).", "VASP, r²SCAN+SOC single point with band energies, 3 runs (16 atoms, 48 k-points): from 24 min (bands at 64 k-points) to 68 min (bands at 245 k-points) on 16 vCPUs, summing to 2.4 h.", "BoltzTraP2, band interpolation and Boltzmann transport (16 atoms, 22 bands, 539 irreducible k-points): 10 s on 4 vCPUs (Intel Xeon).", "BoltzTraP2, band interpolation and search for valleys (16 atoms, 22 bands, 539 irreducible k-points): 5 s on 4 vCPUs (Intel Xeon).", "Together these used 42 vCPU-hours."]}}